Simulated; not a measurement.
{"formula": "NaLaW2O8", "space_group": "I-4", "property": "band gap under pressure", "method": {"name": "r²SCAN, from cells of slightly less and more volume with the shape and atoms relaxed, at 0 K", "program": "dft", "known_error": "In our tests of r²SCAN on nine mostly stiff crystals without moments, the gap's dE/d ln V was on average 1.0 eV from the measured one and its dE/dP 7 meV per GPa, though a soft crystal's error per GPa can be many times that."}, "notes": ["The slopes leave out spin–orbit coupling, which can change them.", "The remaining notes are on the crystal's structure and ground state.", "In a wide-gap oxide of Ti, V, Nb, Ta, Mo or W, the gap in r²SCAN is typically 0 to 15% below the measured edge of absorption, by our tests."], "caution": "Some of these results are doubtful; see the notes after them.", "structure": {"cell": {"a": 5.362, "c": 11.568}, "sites": [["Na", "2a", 0, 0, 0], ["La", "2c", 0, 0.5, 0.25], ["W", "2b", 0, 0, 0.5], ["W", "2d", 0, 0.5, 0.75], ["O", "8g", 0.1449, 0.2344, 0.4132], ["O", "8g", 0.1498, 0.7375, 0.8333]], "relaxed_in": "r²SCAN", "starting_structure": "a calculated one from the Materials Project"}, "values": {"gap_slope_with_pressure_meV_per_GPa": 3.6, "gap_slope_with_log_volume_eV": -0.26, "least_direct_gap_slope_with_log_volume_eV": 0.14, "hydrostatic_bulk_modulus_GPa": 71.4}, "ground_state": {"method": "r²SCAN", "program": "dft", "energy_above_hull_meV_per_atom": 0, "band_gap_eV": 4.63, "band_gap_with_spin_orbit_eV": 4.58, "magnetic_order": "none"}, "notes_on_the_results": {"notes": ["With 2% less and more volume (steps of 0.02 in ln V), and the shape and atoms relaxed, the pressure changes by +1.49 and −1.36 GPa, which is a bulk modulus of 71.4 GPa. Each 1% of volume changes a by 0.29% and c by 0.42%.", "The r²SCAN gap changes by +5 meV when squeezed and by −6 meV when stretched, so dE/d ln V is −0.26 eV and dE/dP is 3.6 meV per GPa.", "The least direct gap changes by −4 meV when squeezed and by +2 meV when stretched, so its dE/d ln V is 0.14 eV and its dE/dP is −2.0 meV per GPa.", "A slope of under 1 eV in the volume is within the method's error, so even its sign is unsure."]}, "run_times": {"this_property": ["r²SCAN relaxation in a fixed cell, 7 runs (12 atoms, 245 k-points): from 6 s (1 step) to 14 s (4 steps) on 16 vCPUs (Intel Xeon), summing to 74 s.", "r²SCAN single point with band energies, 3 runs (12 atoms, 75 k-points, bands at 25 k-points): 15 to 17 s each on 4 vCPUs (Intel Xeon), summing to 49 s.", "Together these used 23 vCPU-minutes."]}}